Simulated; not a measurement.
{"formula": "TlAgSbBr6", "space_group": "P-31c", "property": "Bader charges", "method": {"name": "r²SCAN+rVV10, with Bader's analysis of the density", "program": "our DFT code", "known_error": "In our tests on over 100 crystals, our DFT code's and VASP's mean charges of an element differed by 0.01 e in the median, and by about 0.3 e at most, in perchlorates, where our DFT code's match a calculation with all the electrons."}, "notes": ["A Bader charge is not an oxidation state: in a salt it's usually smaller, and in an alloy it also counts how the atoms share the space.", "Our own script averages the atoms' charges, and gives any maximum of the density on a bond between two like atoms of a non-metal or metalloid to those atoms.", "Electrons between the atoms, as in an electride, count as an atom's unless the density has a maximum there.", "The values leave out spin–orbit coupling."], "caution": "The crystal's structure or ground state is in some doubt; see the notes after the results.", "structure": {"cell": {"a": 7.081, "c": 13.361}, "sites": [["Tl", "2b", 0, 0, 0], ["Ag", "2c", "1/3", "2/3", 0.25], ["Sb", "2d", "2/3", "1/3", 0.25], ["Br", "12i", 0.004, 0.3539, 0.6309]], "relaxed_in": "r²SCAN+rVV10", "starting_structure": "a calculated one from the Alexandria database"}, "values": {"mean_charges_e": {"Tl": 0.82, "Ag": 0.58, "Sb": 1.46, "Br": -0.48}, "mean_basin_volumes_Å3": {"Tl": 27.3, "Ag": 19.2, "Sb": 19.7, "Br": 36.9}}, "ground_state": {"method": "r²SCAN+rVV10", "program": "our DFT code", "energy_above_hull_meV_per_atom": 55, "magnetic_order": "none"}, "notes_on_the_results": {"notes": ["The remaining notes are on the crystal's structure and ground state.", "In our runs, under 1% of the halogen-rich crystals that began from a measured structure were metals without moments. So the real crystal may distort, split its valences or take moments, and have a gap, though HSE06 seldom opened one in such a metal's own structure."]}, "run_times": {"this_property": ["Our DFT code, r²SCAN+rVV10 single point with Bader charges (18 atoms, 196 k-points): 28 s on 16 vCPUs (Intel Xeon)."]}}